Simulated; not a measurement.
{"formula": "Nb6WMn", "space_group": "I4/mmm", "property": "plasma frequency and Fermi velocity", "method": {"name": "r²SCAN", "program": "The DFT code and BoltzTraP2 26.3.1", "known_error": "In our tests on 28 metals, its plasma frequencies missed the measured ones by 13% in the median and were mostly too high, most of all in the magnets Fe and FeSn, at 1.7 and 2.6 times the measured."}, "notes": ["BoltzTraP2 interpolated the bands from 2276 irreducible k-points. The sums over the Fermi surface are at 300 K, without spin–orbit coupling, averaged over magnetic domains. The plasma frequency is Drude's, unscreened. All electrons are taken to have one mean free path λ, which isn't calculated. Correlations that make electrons heavier are left out.", "These are the figures of the magnetic order that is given, and can change much with that order.", "The remaining notes are on the crystal's structure and ground state.", "r²SCAN can give a metal moments that are too large, or that the real one lacks, and can choose the wrong order."], "values": {"plasma_frequency_eV": 5.01, "rms_fermi_velocity_1e5_m_per_s": 4.09, "resistivity_times_mean_free_path_1e-16_ohm_m2": 8.64, "lowest_plasma_frequency_eV": 3.98, "highest_plasma_frequency_eV": 5.45, "resistivity_times_mean_free_path_along_best_axis_1e-16_ohm_m2": 7.33, "resistivity_times_mean_free_path_along_worst_axis_1e-16_ohm_m2": 13.4}, "structure": {"cell": {"a": 4.598, "c": 12.939}, "sites": [["Nb", "4e", 0, 0, 0.2513], ["Nb", "8g", 0, 0.5, 0.1221], ["W", "2a", 0, 0, 0], ["Mn", "2b", 0, 0, 0.5]], "relaxed_in": "r²SCAN", "starting_structure": "a calculated one from the Alexandria database"}, "ground_state": {"method": "r²SCAN", "program": "dft", "energy_above_hull_meV_per_atom": 53, "magnetic_order": "antiferromagnetic"}, "notes_on_the_results": {"notes": ["The plasma frequency is 5.45 eV in the ab plane and 3.98 along c, with a root mean square of 5.01. On their own k-mesh, these sums have 0.98 states per eV and atom at the Fermi level.", "The resistivity times λ is 7.33 × 10⁻¹⁶ Ω m² in the ab plane and 13.4 along c, with a harmonic mean of 8.64."]}, "run_times": {"this_property": ["r²SCAN single point with band energies, 15 runs (16 atoms, 320 k-points, spin-polarised): from 37 s (bands at 60 k-points) to 1.7 min (bands at 320 k-points) on 16 vCPUs (AMD EPYC), summing to 17 min.", "BoltzTraP2, band interpolation and Boltzmann transport, 5 runs (16 atoms): from 9 s (26 bands, 60 irreducible k-points) to 58 s (30 bands, 2,276 irreducible k-points) on 4 vCPUs (AMD EPYC), summing to 1.7 min.", "Together these used 4.7 vCPU-hours."]}}